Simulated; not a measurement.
{"formula": "Ti3O5", "space_group": "Cmc2_1", "property": "effective masses", "method": {"name": "r²SCAN+U without spin–orbit coupling or phonons, as the bare bands' conductivity masses, averaged over each edge's carriers at 300 K", "program": "The DFT code and BoltzTraP2 26.3.1"}, "notes": ["A carrier's mass is the harmonic mean over directions.", "The distance to the next band is the least at one k-point, among the states within 0.1 eV of the edge.", "The moments are held in their order, which a real crystal may have lost at 300 K. Another order, even of nearly the same energy, can halve or double a heavy mass.", "Values are capped at 50 mₑ. A heavier mass is only rough, and the interpolation's noise can make it far too light.", "These masses can depend strongly on the U, and with the same U two codes differed by a quarter in one of our tests. Real carriers in such a crystal may hop as small polarons, which are left out.", "The remaining notes are on the crystal's structure and ground state.", "r²SCAN+U can choose the wrong magnetic order, or give one to a crystal that really has none.", "A U can give moments to a compound with one d electron that really has none, as it does the metal SrVO₃, and VO₂, whose ions really pair.", "With a U, an order of the d orbitals can distort a crystal far more than it really does."], "caution": "Some of these results are doubtful; see the notes after them.", "values": {"electron_mass_mₑ": 2.7, "electron_masses_by_direction_mₑ": {"along a": 1.0, "along c": 6.4, "along b": "over 50"}, "electron_density_of_states_mass_mₑ": 4.6, "effective_density_of_conduction_states_at_300_K_per_cm3": 2.5e+20, "distance_to_the_next_conduction_band_of_its_spin_eV": 0.0, "hole_mass_mₑ": 5.6, "hole_masses_by_direction_mₑ": {"along a": 2.4, "along c": 8.7, "along b": "over 50"}, "hole_density_of_states_mass_mₑ": 6.0, "effective_density_of_valence_states_at_300_K_per_cm3": 3.7e+20, "distance_to_the_next_valence_band_of_its_spin_eV": 0.0}, "structure": {"cell": {"a": 3.784, "b": 9.983, "c": 10.021}, "sites": [["Ti", "4a", 0, 0.1309, 0], ["Ti", "4a", 0, 0.1354, 0.376], ["Ti", "4a", 0, 0.1947, 0.6881], ["O", "4a", 0, 0.0427, 0.5575], ["O", "4a", 0, 0.0556, 0.8215], ["O", "4a", 0, 0.2268, 0.1785], ["O", "4a", 0, 0.3122, 0.8702], ["O", "4a", 0, 0.3171, 0.5057]], "relaxed_in": "r²SCAN+U (U = 1.4 eV on Ti)", "starting_structure": "a calculated one from the Materials Project"}, "ground_state": {"method": "r²SCAN+U", "program": "dft", "energy_above_hull_meV_per_atom": 0, "magnetic_order": "antiferromagnetic"}, "notes_on_the_results": {"notes": ["Electrons: 1.04 mₑ along a, 6.40 along c and 420 along b, with a harmonic mean of 2.69. Their density-of-states mass, with all bands and valleys, is 4.62 mₑ. At the edge's own wavevector, the next band of its spin lies 0.15 eV higher. Among the states within 0.1 eV of the edge, that vertical distance falls to zero.", "Holes: 2.39 mₑ along a, 8.67 along c and 310 along b, with a harmonic mean of 5.59. Their density-of-states mass, with all bands and valleys, is 6.03 mₑ. At the edge's own wavevector, the next band of its spin lies 0.09 eV lower. Among the states within 0.1 eV of the edge, that vertical distance falls to zero.", "The gap of these bands, 0.59 eV, is well under HSE06's, 1.33, but HSE06 can overstate the gaps of such compounds, so either may be the nearer.", "The real crystal may be a metal, without these band edges.", "The magnetic cell is twice as large as the crystal's primitive cell. That folds the bands, so the next band can be the same one, brought from another wavevector.", "The remaining notes are on the crystal's structure and ground state.", "The crystal's relaxation began in space group Cmcm with 16 atoms in the primitive cell, and didn't keep that symmetry."], "on_the_method": {"known_error": "We have no test on magnets or on bands as narrow as its holes', whose masses depend strongly on the functional and the U, and whose real carriers often hop as small polarons."}}, "run_times": {"this_property": ["r²SCAN+U single point with band energies, 5 runs (32 atoms, 96 k-points, spin-polarised): from 74 s (bands at 36 k-points) to 11 min (bands at 320 k-points) on 16 vCPUs, summing to 36 min.", "BoltzTraP2, band interpolation and Boltzmann transport (32 atoms, 18 bands, 408 irreducible k-points): 7 s on 4 vCPUs (Intel Xeon).", "Together these used 9.5 vCPU-hours."]}}